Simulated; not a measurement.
{"formula": "Ca3MgPd8", "space_group": "R3m", "property": "electric field gradients and quadrupole couplings", "method": {"name": "r²SCAN", "program": "our DFT code", "known_error": "In our tests on 74 crystals, 83 quadrupole couplings of various elements lay typically 10% from the measured ones, and within 25% four times in five, though small ones can be far off."}, "notes": ["The gradients are for atoms at rest. Vzz is the tensor's principal value of largest size. A coupling is the size of eQVzz/h, for the isotope's tabulated quadrupole moment Q (Stone, IAEA, INDC(NDS)-0833, 2021). A site's number counts its element's sites in the structure's order."], "caution": "Some of these results are doubtful; see the notes after them.", "values": {"sites": {"Ca1": {"Vzz_1e21_V_per_m2": 0.52, "asymmetry": 0.0, "isotope": "43Ca", "quadrupole_coupling_size_MHz": 0.509, "highest_NQR_line_MHz": 0.109}, "Ca2": {"Vzz_1e21_V_per_m2": 0.12, "asymmetry": 0.0, "isotope": "43Ca", "quadrupole_coupling_size_MHz": 0.115, "highest_NQR_line_MHz": 0.025}, "Ca3": {"Vzz_1e21_V_per_m2": -0.21, "asymmetry": 0.0, "isotope": "43Ca", "quadrupole_coupling_size_MHz": 0.21, "highest_NQR_line_MHz": 0.045}, "Mg": {"Vzz_1e21_V_per_m2": -0.13, "asymmetry": 0.0, "Vzz_axis": "along c (towards a neighbouring Ca)", "isotope": "25Mg", "quadrupole_coupling_size_MHz": 0.616, "highest_NQR_line_MHz": 0.185}, "Pd1": {"Vzz_1e21_V_per_m2": -6.73, "asymmetry": 0.0, "isotope": "105Pd", "quadrupole_coupling_size_MHz": 107, "highest_NQR_line_MHz": 32.2}, "Pd2": {"Vzz_1e21_V_per_m2": -10.9, "asymmetry": 0.0, "isotope": "105Pd", "quadrupole_coupling_size_MHz": 174, "highest_NQR_line_MHz": 52.3}, "Pd3": {"Vzz_1e21_V_per_m2": -8.95, "asymmetry": 0.35, "isotope": "105Pd", "quadrupole_coupling_size_MHz": 143, "highest_NQR_line_MHz": 41.9}, "Pd4": {"Vzz_1e21_V_per_m2": -9.05, "asymmetry": 0.38, "isotope": "105Pd", "quadrupole_coupling_size_MHz": 144, "highest_NQR_line_MHz": 42.2}}}, "structure": {"cell": {"a": 5.377, "c": 26.35}, "sites": [["Ca", "3a", 0, 0, 0], ["Ca", "3a", 0, 0, 0.1269], ["Ca", "3a", 0, 0, 0.5062], ["Mg", "3a", 0, 0, 0.6297], ["Pd", "3a", 0, 0, 0.3147], ["Pd", "3a", 0, 0, 0.8151], ["Pd", "9b", 0.1663, 0.8337, 0.8995], ["Pd", "9b", 0.1676, 0.8324, 0.3972]], "relaxed_in": "r²SCAN", "starting_structure": "a calculated one from the Alexandria database"}, "ground_state": {"method": "r²SCAN", "program": "our DFT code", "energy_above_hull_meV_per_atom": 45, "magnetic_order": "none"}, "notes_on_the_results": {"notes": ["The gradient at Pd1, Pd2, Pd3 and Pd4 is what is left of large parts that cancel. In our repeats of gradients over 0.3 × 10²¹ V/m² that passed our other checks, our DFT code's and VASP's sizes differed by over a quarter at 3 of 36 sites of Pd and 12 of 55 of Pt.", "At Ca1, Ca2, Ca3, Pd1, Pd2, Pd3 and Pd4, a coarser mesh of k-points may change the gradient by up to a quarter, or by 0.04 × 10²¹ V/m² where it is small."]}, "run_times": {"this_property": ["Our DFT code, r²SCAN single point with electric field gradients (12 atoms, 864 k-points): 20 s on 16 vCPUs (Intel Xeon).", "Our DFT code, r²SCAN single point with electric field gradients (12 atoms, 500 k-points): 80 s on 4 vCPUs (Intel Xeon).", "Together these used 11 vCPU-minutes."]}}